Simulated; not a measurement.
{"formula": "Ti2OF5", "space_group": "P3_221", "property": "band gap", "method": {"name": "HSE06, without phonons or spin–orbit coupling", "program": "dft", "known_error": "In our tests on seven magnetic oxides of Ti or V, HSE06's gap was 0.9 to 2.2 eV wider than the measured one."}, "notes": ["The least direct gap is taken within one spin.", "HSE06 can hold up moments and open a false gap in a compound that is really a metal, as many with one d electron or a mixed valence are.", "The remaining notes are on the crystal's structure and ground state.", "r²SCAN+U can choose the wrong magnetic order, or give one to a crystal that really has none.", "A U can give moments to a compound with one d electron that really has none, as it does the metal SrVO₃, and VO₂, whose ions really pair."], "caution": "The crystal's structure or ground state is in some doubt; see the notes after the results.", "values": {"band_gap_eV": 1.33, "gap_type": "indirect", "valence_top_at": "L", "conduction_bottom_at": "Γ", "least_direct_gap_eV": 1.57, "least_direct_gap_at": "Γ", "sizes_of_the_largest_moments_within_atomic_spheres_μB": {"Ti": 0.38, "O": 0.14}}, "structure": {"cell": {"a": 5.374, "c": 13.504}, "sites": [["Ti", "6c", 0.0156, 0.3227, 0.0788], ["O", "3a", 0.867, 0, "2/3"], ["F", "3b", 0.7703, 0, "1/6"], ["F", "6c", 0.1223, 0.681, 0.5067], ["F", "6c", 0.2372, 0.6831, 0.0039]], "relaxed_in": "r²SCAN+U (U = 1.4 eV on Ti)", "starting_structure": "a guess, made by putting other elements into another crystal's structure, and relaxing or resizing it with learned potentials"}, "ground_state": {"method": "r²SCAN+U", "program": "dft", "energy_above_hull_meV_per_atom": 21, "band_gap_eV": 0.6, "magnetic_order": "ferromagnetic", "kind_of_order_is_decided_in_this_method": false}, "notes_on_the_results": {"notes": ["Both edges belong to the majority spin.", "The remaining notes are on the crystal's structure and ground state.", "The search of magnetic orders also led to another form, with space group C2 and 13.80 Å³ per atom, which is 5 meV per atom lower.", "Another structure of this formula, one built by analogy with a form of V₂OF₅, in space group P2_1, lies 11 meV per atom below the crystal.", "The magnetic order is undecided, since the lowest states are too close to rank with confidence.", "The gap depends on the order: in r²SCAN+U and on the same k-points, another state, with opposed spins and no net moment, has no gap."]}, "run_times": {"this_property": ["HSE06 single point with band energies (24 atoms, 36 k-points, bands at 3 k-points, spin-polarised): 2.1 min on 16 vCPUs (AMD EPYC)."]}}